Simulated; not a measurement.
{"formula": "TlOsO3", "space_group": "R-3", "property": "magnetic ground state among collinear orders", "method": {"name": "r²SCAN+rVV10", "program": "dft", "known_error": "On insulators without a U in our tests, it told rightly whether a magnet has a net moment or is an antiferromagnet in 124 of 135, missed measured ordered moments by 0.4 μB on average, and gave an order to 9 of 22 that really have none. Its competing phases and elements may have used any of our builds. Put on one zero, their energies agreed within 0.13 meV per atom in nine of ten, but about one magnetic run in fifty ended in another state."}, "notes": ["The moments are spins alone, and a site's is that within a sphere whose radius is about 0.4 of its atom's shortest bond. That holds only a third to three quarters of a 4d or 5d ion's spin.", "The values with spin–orbit coupling rest on a further run, with no atom moved and the spins started along c. All the others leave it out.", "The crystal lies 50 meV per atom above another structure of this formula, one built by analogy with a form of TlNbO₃, in space group Cc.", "Without a U, the gap in r²SCAN+rVV10 of a compound with moments on an open d shell can be several times too narrow.", "With spin–orbit coupling a gap in r²SCAN+rVV10 is usually too narrow, so it needn't be nearer the real one than the gap without.", "The magnetic orders were compared without spin–orbit coupling, which is strong on Os, and can change which is lowest."], "caution": "Some of these results are doubtful; see the notes after them.", "structure": {"cell": {"a": 5.313, "c": 19.95}, "sites": [["Tl", "6c", 0, 0, 0.1259], ["Os", "6c", 0, 0, 0.3334], ["O", "18f", 0, 0.3821, 0.9477]], "relaxed_in": "r²SCAN+rVV10", "starting_structure": "a calculated one, made by putting other elements into a structure from the Materials Project or the Crystallography Open Database and relaxing it with the learned potential PET-OMat"}, "values": {"magnetic_order": "antiferromagnetic", "kind_of_order_is_decided_in_this_method": true, "net_moment_μB_per_formula_unit": 0.0, "site_moments_μB": {"Os": [1.13, -1.13]}, "with_spin_orbit": {"sizes_of_spin_moments_μB": {"Os": 1.07}}, "without_it_on_the_same_k_points": {"sizes_of_spin_moments_μB": {"Os": 1.13}}, "list_of_orders": [{"order": "the ground state's order (spins opposed in all of the Os–Os pairs at 3.07 Å and all at 6.65 Å)", "energy_meV_per_magnetic_atom": -307}, {"order": "spins opposed in all of the Os–Os pairs at 3.07 Å and none at 6.65 Å", "energy_meV_per_magnetic_atom": -307}, {"order": "spins opposed in 2/3 of the Os–Os pairs at 3.07 Å and none at 6.65 Å", "energy_meV_per_magnetic_atom": -201}, {"order": "spins opposed in 1/3 of the Os–Os pairs at 3.07 Å and none at 6.65 Å", "energy_meV_per_magnetic_atom": -104}, {"order": "parallel spins", "energy_meV_per_magnetic_atom": 0}]}, "ground_state": {"method": "r²SCAN+rVV10", "program": "dft", "energy_above_hull_meV_per_atom": 50}, "notes_on_the_results": {"notes": ["By their coarse meshes of k-points, the list's energies can be several meV off.", "Spins are opposed in all of the Os–Os pairs at 3.07 Å. The spins form alternating (101) layers, 1.5 to 3.0 Å apart.", "This is the lowest state found from 22 collinear starts. The list's distances and energies, per Os, are from rougher runs with fewer k-points, on one structure close to the final one. With the two compared states relaxed and with the full k-points, this state lies 280 meV per Os below parallel spins. The list leaves out further states, from −0.3 up. In the list, the state at 0 is a metal."]}}